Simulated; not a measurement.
{"formula": "Ba2Pt6SnSb", "space_group": "C2/m", "property": "electric field gradients and quadrupole couplings", "method": {"name": "r²SCAN", "program": "dft", "known_error": "These runs use's own PAW data, which differ from the ground state's."}, "notes": ["The gradients are for atoms at rest. Vzz is the tensor's principal value of largest size. A coupling is the size of eQVzz/h, for the isotope's tabulated quadrupole moment Q (Stone, IAEA, INDC(NDS)-0833, 2021). A site's number counts its element's sites in the structure's order.", "Spin–orbit coupling is left out, which can move the gradients at and beside Pt, Sn and Sb. In our tests it moved some heavy elements' by next to nothing, and Bi's in Bi₂Se₃ by over half."], "caution": "Some of these results are doubtful; see the notes after them.", "structure": {"cell": {"a": 13.009, "b": 5.677, "c": 8.837, "beta": 132.48}, "sites": [["Ba", "4i", 0.251, 0, 0.8043], ["Pt", "4i", 0.2489, 0, 0.3829], ["Pt", "8j", 0.0333, 0.2469, 0.2859], ["Sn", "2a", 0, 0, 0], ["Sb", "2d", 0, 0.5, 0.5]], "relaxed_in": "r²SCAN", "starting_structure": "a calculated one from the Alexandria database"}, "values": {"sites": {"Ba": {"Vzz_1e21_V_per_m2": 2.75, "asymmetry": 0.53, "isotope": "137Ba", "quadrupole_coupling_size_MHz": 15.7, "highest_NQR_line_MHz": 8.21}, "Pt1": {"Vzz_1e21_V_per_m2": -16.9, "asymmetry": 0.31, "Vzz_axis": "at 27° to its shortest bond (to Sn)"}, "Pt2": {"Vzz_1e21_V_per_m2": -14.9, "asymmetry": 0.3, "Vzz_axis": "at 36° to its shortest bond (to Sb)"}, "Sn": {"Vzz_1e21_V_per_m2": -16.2, "asymmetry": 0.22}, "Sb": {"Vzz_1e21_V_per_m2": 6.58, "asymmetry": 0.24, "isotope": "121Sb", "quadrupole_coupling_size_MHz": 86.4, "highest_NQR_line_MHz": 25.6}}}, "ground_state": {"method": "r²SCAN", "program": "dft", "energy_above_hull_meV_per_atom": 38, "magnetic_order": "none"}, "notes_on_the_results": {"notes": ["By Löwdin's projections in the DFT code, Pt1's d orbitals hold 9.11 electrons, and dxy + dx²−y² − (dxz + dyz)/2 − dz² is +0.19, with z along the axis of Vzz; Pt2's d orbitals hold 9.12 electrons, and dxy + dx²−y² − (dxz + dyz)/2 − dz² is +0.16, with z along the axis of Vzz. These counts move charge from anions to cations, so they compare only between sites with like neighbours, and to about 0.03 electron. A positive imbalance makes Vzz more positive, but uneven p orbitals, which aren't counted, often outweigh it.", "The gradient at Pt1 and Pt2 is what is left of large parts that cancel.", "At Ba, Sn and Sb, a coarser mesh of k-points may change the gradient by up to a quarter, or by 0.04 × 10²¹ V/m² where it is small.", "We haven't compared a gradient at Pt1 and Pt2 with measurement, so the known error doesn't cover it."]}, "run_times": {"this_property": ["r²SCAN single point with electric field gradients (10 atoms, 1,792 k-points): 59 s on 16 vCPUs (Intel Xeon).", "r²SCAN single point with electric field gradients on a coarser k-mesh as a check (10 atoms, 768 k-points): 2.9 min on 4 vCPUs (Intel Xeon).", "r²SCAN single point (10 atoms, 360 k-points): 18 s on 16 vCPUs (AMD EPYC).", "Together these used 32 vCPU-minutes."]}}